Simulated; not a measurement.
{"material": "amorphous Al₆₄La₁₈Y₁₈ oxide", "nominal_atomic_percent": {"Al": 25.6, "La": 7.2, "O": 60.0, "Y": 7.2}, "how_its_cells_were_made": "The learned potential PET-MAD-S 1.6 cooled 6 melts of about 100 atoms (starting temperature 3300 to 4100 K) at 73 to 91 K/ps, with its pressure corrected to DFT's, to 45% of their starting temperature, and then to 300 K in a few ps. VASP, in r²SCAN+rVV10 without spin, then relaxed each glass's atoms and volume at 0 K. Springs kept the hot anions from pairing. So fast a quench leaves more disorder than a real glass has, and the composition may really crystallise or unmix.", "cell": "Number 1 of 6. One cell's values scatter about the glass's.", "atoms_in_the_cell": {"Al": 26, "La": 7, "O": 60, "Y": 7}, "structure": {"method": "A learned potential's quench, last relaxed in r²SCAN+rVV10 by our DFT code.", "cubic_cell_side_angstrom": 10.774, "positions_angstrom": {"Al": [[4.75, 7.84, 2.74], [6.69, 7.05, 8.58], [2.5, 3.7, 10.13], [7.65, 0.76, 1.17], [3.58, 4.17, 7.28], [10.29, 9.46, 4.96], [8.98, 2.92, 7.35], [4.62, 10.53, 2.42], [7.03, 5.93, 2.52], [2.52, 6.64, 1.23], [7.45, 8.5, 0.7], [2.97, 9.47, 0.24], [4.0, 1.46, 10.4], [1.35, 2.15, 8.15], [9.63, 7.6, 9.66], [0.34, 10.54, 9.71], [6.54, 4.28, 7.21], [10.72, 4.85, 8.59], [7.46, 0.34, 6.68], [5.45, 9.8, 8.98], [9.37, 8.89, 7.44], [2.23, 0.14, 4.76], [10.52, 1.6, 3.39], [2.65, 10.12, 7.73], [10.1, 2.2, 0.76], [6.76, 1.93, 9.2]], "La": [[5.13, 8.11, 6.02], [7.5, 3.12, 3.68], [7.55, 9.81, 3.78], [8.63, 6.35, 5.28], [1.61, 7.13, 5.13], [2.32, 6.8, 8.57], [0.09, 4.95, 2.37]], "O": [[6.58, 7.61, 2.05], [5.08, 3.55, 6.53], [9.04, 7.66, 0.5], [6.92, 1.08, 5.17], [8.34, 9.89, 1.44], [7.59, 2.03, 10.71], [0.82, 5.35, 7.16], [3.86, 7.24, 4.19], [0.95, 3.59, 9.27], [6.7, 6.21, 10.11], [6.36, 5.56, 4.11], [7.89, 1.58, 7.87], [6.59, 9.35, 10.25], [7.29, 8.22, 5.45], [1.22, 0.27, 8.23], [2.48, 2.88, 6.87], [8.96, 10.22, 6.35], [3.93, 3.07, 0.49], [3.41, 5.66, 6.33], [8.65, 5.49, 2.94], [10.38, 8.14, 6.26], [4.17, 6.29, 1.89], [1.32, 1.59, 4.38], [6.53, 6.01, 7.16], [2.25, 4.24, 3.66], [2.82, 7.67, 10.62], [6.43, 3.63, 8.89], [6.2, 0.59, 2.15], [3.56, 0.46, 0.99], [2.56, 8.48, 7.1], [0.01, 5.61, 4.64], [7.91, 3.75, 6.18], [4.83, 2.92, 3.8], [9.8, 3.9, 0.58], [9.54, 8.27, 3.79], [6.56, 4.56, 1.48], [8.91, 1.69, 2.09], [1.19, 9.77, 0.31], [3.96, 9.0, 1.67], [10.62, 2.45, 7.1], [3.59, 4.69, 8.99], [9.08, 4.27, 8.5], [5.4, 0.93, 9.48], [1.28, 9.48, 4.6], [3.59, 0.55, 3.67], [2.21, 5.04, 0.53], [0.69, 2.19, 1.92], [5.3, 9.33, 3.72], [2.7, 2.01, 9.4], [9.85, 3.05, 4.14], [0.02, 6.36, 9.51], [10.2, 1.08, 10.26], [3.58, 9.95, 9.29], [10.22, 9.16, 9.0], [3.21, 0.15, 6.26], [1.18, 7.17, 2.22], [5.28, 8.06, 8.38], [8.38, 7.67, 8.33], [9.97, 10.74, 3.74], [6.02, 10.35, 7.31]], "Y": [[4.26, 5.0, 4.32], [10.49, 8.9, 1.94], [7.96, 4.36, 10.47], [2.89, 2.4, 2.57], [4.77, 1.56, 5.5], [4.89, 5.12, 0.17], [0.84, 3.68, 5.46]]}}, "density": {"method": "The volume that VASP's r²SCAN+rVV10 gave after the learned potential's quench.", "known_error": "It was 4% from the measured density (root mean square) in 45 oxide glasses and dense films.", "g_per_cm3": 4.32}, "thermal_conductivity": {"method": "Calculated by the harmonic theory of Allen and Feldman, in r²SCAN+rVV10 without spin, by our plane-wave PAW DFT code. That relaxed the cell's atoms again at its volume, to 0.003 eV/Å, and found its force constants by perturbation theory, at 500 eV and Γ. They were interpolated to 4×4×4 wavevectors, with the long-ranged forces of the Born charges. A mode's diffusivity sums its couplings to the others by the heat flux, and we gave that sum's delta function a Gaussian's standard deviation of 1.3 meV, which is four spacings of the lower half of the modes. The modes have Bose–Einstein statistics, and the structure is frozen at every temperature. Anharmonicity, the long free paths of sound waves, any electrons' heat and a film's interfaces are left out.", "known_error": "It usually reads low, and it failed its check on films. For about 55 bulk oxide glasses at room temperature, it gave a median 0.8 of the measured value, and 0.65 to 1.1 for eight in ten. About a quarter of those were measured as diffusivities, which we multiplied by our own heat capacities. For 19 oxide and nitride films the median was 0.8 too, but that range was 0.5 to 1.6, and it predicted the changes between one laboratory's films no better than assuming none. In–Zn and In–Ga–Zn oxides read 0.45 to 0.75, and no oxide of Hf or Zr could be checked. Other temperatures are nearly unchecked, and the cold values can be much lower still, as Si₃N₄'s was at 100 K.", "at_300_k_w_per_m_k": 0.981, "along_x_y_and_z_at_300_k_w_per_m_k": [1.04, 1.02, 0.89], "by_temperature_w_per_m_k": {"100 K": 0.435, "150 K": 0.637, "200 K": 0.789, "250 K": 0.9, "300 K": 0.981, "400 K": 1.08, "500 K": 1.14, "600 K": 1.18}}, "dielectric_response": {"method": "Perturbation theory in r²SCAN+rVV10 by our DFT code, on a shifted 2×2×2 mesh, with the ions' part from the harmonic modes at Γ. One soft mode can dominate that part in a cell.", "known_error": "These weren't themselves checked against measurements. In 356 oxide cells both constants were a median 2% above those of a method in VASP, whose static constant erred by about 25% against measured oxides. That one was 1.6 to 1.8 times too high for five of nine films with much La or Zr, and only 0.4 to 0.6 of the four highest measured constants, those of Nb₂O₅, SrTa₂O₆, LaLuO₃ and a bismuth borate.", "electronic_dielectric_constant": 3.33, "static_dielectric_constant": 13.6, "mean_born_charges_e": {"Al": 2.73, "La": 3.95, "O": -2.07, "Y": 3.65}}, "run_times": ["r²SCAN+rVV10 relaxation, perturbation theory with a field and Allen–Feldman sums in our DFT code (100 atoms): 439 s on 16 vCPUs (AMD EPYC)."]}